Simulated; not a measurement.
{"formula": "Gd3AcV4O16", "space_group": "C222", "property": "Mössbauer parameters", "of": {"nucleus": "155Gd"}, "method": {"name": "r²SCAN", "program": "dft", "known_error": "In our tests its isomer shifts missed 17 measured ones by 0.02 mm/s on average, of a range of 0.7."}, "notes": ["The parameters are for atoms at rest. Velocities are for the γ ray of 86.5 keV. The coupling is eQVzz, for the ground level's tabulated quadrupole moment Q of +1270 mb (Stone, IAEA, INDC(NDS)-0833, 2021). A site's number counts its element's sites in the structure's order.", "The isomer shift is against a source in SmPd₃, from the density at the nucleus by a straight line that is fitted to the measured shifts of 17 sites. Thirteen of those sites are in closely related silicides, and none is in an oxide. In our tests on three metals, Vzz was 0.4 to 1.6 times the measured one.", "Spin–orbit coupling is left out, which can move the gradients at and beside Gd. In our tests it moved some heavy elements' by next to nothing, and Bi's in Bi₂Se₃ by over half.", "The gradients are those of the magnetic state, whose order, uneven filling of the orbitals or slight distortion can give a site a gradient or an asymmetry that the structure's symmetry forbids.", "The remaining notes are on the crystal's structure and ground state.", "In a wide-gap oxide of Ti, V, Nb, Ta, Mo or W, the gap in r²SCAN is typically 0 to 15% below the measured edge of absorption, by our tests.", "r²SCAN can choose the wrong magnetic order, or give one to a crystal that really has none."], "caution": "The crystal's structure or ground state is in some doubt; see the notes after the results.", "structure": {"cell": {"a": 6.442, "b": 10.295, "c": 10.408}, "sites": [["Gd", "2a", 0, 0, 0], ["Gd", "4k", 0.25, 0.25, 0.2432], ["Ac", "2c", 0.5, 0, 0.5], ["V", "2b", 0, 0.5, 0], ["V", "2d", 0, 0, 0.5], ["V", "4k", 0.25, 0.25, 0.7624], ["O", "8l", 0.0766, 0.3366, 0.6732], ["O", "8l", 0.0786, 0.1581, 0.8493], ["O", "8l", 0.1609, 0.0935, 0.4075], ["O", "8l", 0.1696, 0.4095, 0.0898]], "relaxed_in": "r²SCAN", "starting_structure": "a guess, made by putting other elements into another crystal's structure, and relaxing or resizing it with learned potentials"}, "values": {"sites": {"Gd1": {"isomer_shift_mm_per_s": 0.59, "quadrupole_coupling_mm_per_s": 5.17, "Vzz_1e21_V_per_m2": 11.8, "asymmetry": 0.37, "Vzz_axis": "along a"}, "Gd2": {"isomer_shift_mm_per_s": 0.63, "quadrupole_coupling_mm_per_s": 2.21, "Vzz_1e21_V_per_m2": 5.03, "asymmetry": 0.34, "Vzz_axis": "at 77° to its shortest bond (to O)"}}, "mean_isomer_shift_mm_per_s": 0.62}, "ground_state": {"method": "r²SCAN", "program": "dft", "energy_above_hull_meV_per_atom": 15, "magnetic_order": "ferrimagnetic", "kind_of_order_is_decided_in_this_method": false}, "notes_on_the_results": {"notes": ["No hyperfine field is given, since in our tests at Eu and Gd its contact part was 3 to 8 times the whole measured field.", "The remaining notes are on the crystal's structure and ground state.", "The magnetic order is undecided, since the lowest states are too close to rank with confidence."]}, "run_times": {"this_property": ["r²SCAN single point with electric field gradients (24 atoms, 120 k-points, spin-polarised): 3.3 min on 16 vCPUs (Intel Xeon)."]}}